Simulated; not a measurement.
{"formula": "Ti2Ga2Al", "space_group": "Cmc2_1", "property": "optical response and colour of a metal", "method": {"name": "r²SCAN", "program": "dft", "known_error": "In our tests on 21 metals, its reflectance near 633 nm missed the measured one by 4 percentage points in the median, but by 19 to 28 in copper, TiN and AuAl₂, and in an earlier test by 38 in VN."}, "notes": ["The spectrum is that of independent particles, without local fields or spin–orbit coupling. The free electrons' damping isn't calculated, but taken as 0.1 eV. The transitions between bands are smeared by 0.1 eV, and their lifetimes, which would smooth peaks and dips, are left out.", "A reflectance is a flat surface's at normal incidence, and the colour is that of its mirror reflection in daylight. They and ε are means over polarisations. The film is free-standing and has that mean ε, and the sunlight is AM1.5G. The sphere is far smaller than the wavelength, and a value for a range is a mean over photon energy.", "The lowest plasmon is taken as the first energy at which ε₁ rises through zero with an ε₂ under 2, or under 5 if that zero is sharp. The strongest peak of energy loss can lie far higher. Over 8 eV ε₁ often grazes zero, so the plasmon can be many eV wide, and another zero could have counted. Its energy hasn't been tested against measurement."], "values": {"unscreened_plasma_energy_of_free_electrons_eV": 2.72, "least_unscreened_plasma_energy_over_polarisations_eV": 2.32, "polarisation_of_plasmon_and_onset": "along c", "lowest_plasmon_eV": 16.4, "interband_onset_eV": null, "reflectance_percent": {"450 nm": 48, "550 nm": 50, "633 nm": 52, "650 nm": 52}, "permittivity_at_633_nm": {"ε1": 1.5, "ε2": 19}, "interband_ε2": {"0.5 eV": 68, "0.75 eV": 47, "1 eV": 36, "1.25 eV": 32, "1.5 eV": 27, "2 eV": 19, "3 eV": 14, "5 eV": 15}, "colour_CIELAB": {"L*": 76, "a*": 0, "b*": 3, "C*": 3}, "sunlight_absorbed_by_an_opaque_piece_percent": 44, "daylight_through_a_10_nm_film_percent": 25, "width_of_hyperbolic_range_eV": 0.0, "absorption_of_a_small_sphere_in_water_um2_per_um3": {"400 to 700 nm": 15, "700 to 1350 nm": 5.1}, "mean_interband_ε2_from_800_to_2500_nm": 40}, "structure": {"cell": {"a": 3.953, "b": 14.582, "c": 5.483}, "sites": [["Ti", "4a", 0, 0.0836, 0], ["Ti", "4a", 0, 0.2865, 0.2639], ["Ga", "4a", 0, 0.3252, 0.743], ["Ga", "4a", 0, 0.484, 0.2248], ["Al", "4a", 0, 0.1131, 0.5069]], "relaxed_in": "r²SCAN", "starting_structure": "a calculated one from the Alexandria database"}, "ground_state": {"method": "r²SCAN", "program": "dft", "energy_above_hull_meV_per_atom": 41, "magnetic_order": "none"}, "notes_on_the_results": {"notes": ["The free electrons' plasma energy is 2.72 eV (2.7 along a, 2.3 along b and 3.1 along c). The plasmon is given for light polarised along c, where the crystal conducts best. That polarisation's ε₁ first rises through zero at 0.87 eV, but with an ε₂ of 34 that is too damped to count as a plasmon. The lowest zero that is sharp, or has little loss, is the plasmon at 16.40 eV.", "Up to 8 eV, the mean ε₂ of the transitions between bands has a local peak of 17 at 5.4 eV. For light polarised along c, the ε₂ of the transitions between bands is already over 1 at 0.3 eV, the lowest energy that is looked at, so no onset is given. A clear window, in which it stays under 1 just above the plasmon, is looked for only where the plasmon lies under 5 eV.", "At 633 nm, by axis, ε is 1.4 + 18i along a, −2.0 + 22i along b and 5.0 + 17i along c. Depending on the polarisation, it reflects 51% along a, 57% along b and 47% along c, a contrast of 10 points.", "The absorption of a small sphere of it in water has no strong, clear peak between 0.5 and 5 eV, but rises to 31 μm² per μm³ by 5 eV. The sphere's plasmon needs ε₁ near −3.5 and a small ε₂.", "From 1.64 eV to 2.85 eV, ε₁ is negative for one polarisation and positive for another, and that is the widest of several such stretches. But to count as hyperbolic it has to be larger in size than ε₂ in both, and no such range is 0.05 eV wide. Within that stretch it comes nearest at 2.40 eV, where ε is 2.6 + 18i along a, −2.3 + 16i along b and 4.1 + 18i along c.", "The remaining notes are on the crystal's structure and ground state.", "Another structure of this formula, one from OQMD in space group P4/m, lies 33 meV per atom below the crystal."]}, "run_times": {"this_property": ["r²SCAN single point with independent-particle optics (10 atoms, 360 k-points, 180-point k-mesh for the optics, 123 bands, k·p interpolation between the k-points): 2.3 min on 4 vCPUs (Intel Xeon)."]}}